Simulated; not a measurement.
{"series": "Ni between the atoms in cubic BN, at each charge, as a scatterer of heat", "what_changes": "the charge", "about": "These values are gathered from the members' own records, and the series may have further members that aren't given here. A pair of members is compared in the methods that have both. The methods disagree on it if two put it in opposite orders, each by more than any stated margin, and it's otherwise too close to tell if one is within that margin. Signs are counted likewise. A percentage is null where the mean size is within the margin. Agreement between methods doesn't show that they're right.", "quantities": [{"quantity": "the thermal resistivity that 1e20 defects per cm³ add at 300 K, in m K/kW", "methods_and_checks": ["Each value is from VASP's force constants in that method, our T-matrix for one defect, and phono3py's Boltzmann equation, with our own sum over the three lowest branches. HSE06 and PBEsol take part of their force constants from r²SCAN, so the three aren't independent. Scattering by free carriers is left out, and for dopants that give them the measured added resistivity is typically four times r²SCAN's. For other impurities r²SCAN's is typically off by a factor of 1.6, either way. Both missed our pass mark of 1.5. Defects nearly always lower the conductivity, so the tally of signs says little here."], "members": [{"member": "a charge of +2", "note": "It's rough in r²SCAN and PBEsol, for a reason that its own record gives.", "r²SCAN": 3.22, "HSE06": 2.78, "PBEsol": 3.04}, {"member": "a charge of 0", "note": "It's rough in r²SCAN and PBEsol, for a reason that its own record gives.", "r²SCAN": 4.02, "HSE06": 3.43, "PBEsol": 3.77}], "agreement": {"all methods": {"on_each_member's_sign": {"agree": 2, "disagree": 0}, "on_each_pair's_order": {"agree": 1, "disagree": 0}}, "HSE06 against r²SCAN": {"on_each_member's_sign": {"agree": 2, "disagree": 0}, "on_each_pair's_order": {"agree": 1, "disagree": 0}, "mean_difference": -0.515, "mean_absolute_difference_as_percent_of_the_mean_size": 14.2, "mean_absolute_difference_in_changes_between_members_as_percent_of_their_mean_size": 18.7}, "PBEsol against r²SCAN": {"on_each_member's_sign": {"agree": 2, "disagree": 0}, "on_each_pair's_order": {"agree": 1, "disagree": 0}, "mean_difference": -0.215, "mean_absolute_difference_as_percent_of_the_mean_size": 5.9, "mean_absolute_difference_in_changes_between_members_as_percent_of_their_mean_size": 8.7}}}, {"quantity": "the fall in the conductivity, as a mean over directions, at 300 K with 1e20 defects per cm³, in per cent", "methods_and_checks": ["Each value is from VASP's force constants in that method, our T-matrix for one defect, and phono3py's Boltzmann equation, with our own sum over the three lowest branches. HSE06 and PBEsol take part of their force constants from r²SCAN, so the three aren't independent. Scattering by free carriers is left out, and for dopants that give them the measured added resistivity is typically four times r²SCAN's. For other impurities r²SCAN's is typically off by a factor of 1.6, either way. Both missed our pass mark of 1.5. Defects nearly always lower the conductivity, so the tally of signs says little here."], "members": [{"member": "a charge of +2", "note": "It's rough in r²SCAN and PBEsol, for a reason that its own record gives.", "r²SCAN": 71.7, "HSE06": 71.0, "PBEsol": 72.0}, {"member": "a charge of 0", "note": "It's rough in r²SCAN and PBEsol, for a reason that its own record gives.", "r²SCAN": 76.0, "HSE06": 75.1, "PBEsol": 76.1}], "agreement": {"margin": 1.0, "all methods": {"on_each_member's_sign": {"agree": 2, "disagree": 0}, "on_each_pair's_order": {"agree": 1, "disagree": 0}}, "HSE06 against r²SCAN": {"on_each_member's_sign": {"agree": 2, "disagree": 0}, "on_each_pair's_order": {"agree": 1, "disagree": 0}, "mean_difference": -0.8, "mean_absolute_difference_as_percent_of_the_mean_size": 1.1, "mean_absolute_difference_in_changes_between_members_as_percent_of_their_mean_size": 4.7}, "PBEsol against r²SCAN": {"on_each_member's_sign": {"agree": 2, "disagree": 0}, "on_each_pair's_order": {"agree": 1, "disagree": 0}, "mean_difference": 0.2, "mean_absolute_difference_as_percent_of_the_mean_size": 0.3, "mean_absolute_difference_in_changes_between_members_as_percent_of_their_mean_size": 4.7}}}]}